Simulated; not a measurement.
{"formula": "CoCrO4", "space_group": "Cmcm", "property": "refractive index and optical absorption", "method": {"name": "r²SCAN+U by independent particles, moved to HSE06's gap, without excitons, local fields, phonons or spin–orbit coupling", "program": "dft", "known_error": "We have no test on magnets, and in our tests on 54 other crystals with direct gaps over 1.2 eV, it missed the refractive index measured below the gap by 3% on average."}, "notes": ["In a magnet one shift for all transitions is crude, and those within an ion's own shell, which colour many such crystals, are missing.", "The onsets share the error of HSE06's gap. In our tests on 44 magnetic insulators of 3d metals, HSE06 missed the measured gap, mostly an edge of absorption, by 0.7 eV on average, and was usually too wide.", "The remaining notes are on the crystal's structure and ground state.", "In our tests on oxides, the gap in r²SCAN with a U missed measured ones by 0.5 eV on average, and was about as often too wide as too narrow.", "r²SCAN+U can choose the wrong magnetic order, or give one to a crystal that really has none."], "caution": "Some of these results are doubtful; see the notes after them.", "values": {"refractive_index_at_long_wavelengths": 2.37, "electronic_permittivity": 5.62, "refractive_index_at_589_nm": 2.58, "refractive_index_at_589_nm_by_polarisation": {"along a": 2.6, "along b": 2.66, "along c": 2.47}, "birefringence_at_long_wavelengths": 0.098, "birefringence_at_589_nm": 0.192, "abbe_number": null, "onset_of_direct_absorption_at_1_per_μm_eV": 2.62, "onset_above_band_gap_eV": 0.01, "onset_of_direct_absorption_at_10_per_μm_eV": 2.98, "direct_absorption_at_589_nm_per_μm": 0, "efficiency_of_an_ideal_solar_cell_0.5_μm_thick_by_direct_absorption_percent": 10.1}, "structure": {"cell": {"a": 5.504, "b": 8.248, "c": 6.287}, "sites": [["Co", "4a", 0, 0, 0], ["Cr", "4c", 0, 0.3593, 0.25], ["O", "8f", 0, 0.2457, 0.042], ["O", "8g", 0.2527, 0.4756, 0.25]], "relaxed_in": "r²SCAN+U (U = 2.3 eV on Co and 1 eV on Cr)", "starting_structure": "a measured one from the Crystallography Open Database"}, "ground_state": {"method": "r²SCAN+U", "program": "dft", "energy_above_hull_meV_per_atom": 0, "magnetic_order": "antiferromagnetic"}, "notes_on_the_results": {"notes": ["Every transition is moved up by 0.83 eV, which makes the least direct gap 2.61 eV, as in HSE06. That is also its band gap.", "The transition across r²SCAN+U's least direct gap is weak: its Kane energy 2|p|²/m is 0.62 eV, as a mean over polarisations (0.00 along a, 1.6 along b and 0.28 along c). That is summed over the 2 transitions within about 0.03 eV of the lowest. The first transition at that point whose mean Kane energy is 1 eV or more lies 2.33 eV higher.", "Some polarisation reaches 1 per μm at 2.61 eV, and at 2.80 eV all of them do, a spread of 0.19 eV. By axis, it is first reached at 2.80 eV along a, 2.61 eV along b and 2.65 eV along c.", "Up to 10 eV, the mean ε₂, smoothed, has peaks of 4.4 at 3.7 eV, 7.4 at 5.1 eV, 5.5 at 7.0 eV and 4.5 at 8.3 eV.", "The mean index rises by 0.2783 from 656 to 486 nm, for an Abbe number of 5.7, which doesn't count, since the crystal absorbs at or near those wavelengths.", "Sunlight (AM1.5G) offers 4.9 mA/cm² above the band gap of 2.61 eV, of which a film 500 nm thick on a mirror, with no reflection at its front, absorbs 4.8. With only the radiative loss of a perfect absorber with that gap, a film's efficiency would be 10.1%.", "The order of its spins splits polarisations that the given structure makes alike, so the spread of the onsets is unsure, and the birefringence may owe something to that order."]}, "run_times": {"this_property": ["HSE06 single point with band energies (24 atoms, 30 k-points, bands at 2 k-points, spin-polarised): 7.6 min on 16 vCPUs (AMD EPYC).", "r²SCAN+U single point with independent-particle optics, 2 runs (24 atoms, 144 k-points, spin-polarised): 69 s (1 k-point for the optics, 73 empty bands) and 22 min (105 empty bands) on 16 vCPUs (AMD EPYC).", "Together these used 8.3 vCPU-hours."]}}